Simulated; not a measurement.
{"formula": "Tl2CuZnF6", "space_group": "I4/mmm", "property": "relaxed structure and formation energy", "method": {"name": "r²SCAN+U (U = 3 eV on Cu)", "program": "our DFT code", "known_error": "On oxides, oxysalts and halides of mono- and divalent Cu in our tests, each left out of the fit of its elements' energies, it missed measured formation enthalpies by 0.02 eV per atom on average. Its competing phases and elements may have used any of our builds. Put on one zero, their energies agreed within 0.13 meV per atom in nine of ten, but about one magnetic run in fifty ended in another state."}, "notes": ["A learned potential took the relaxation's first steps, and DFT finished it. No distortion of lower symmetry was looked for, except any that an order of spins or orbitals brings, so the crystal may be unstable against one.", "The values with spin–orbit coupling rest on a further run, with no atom moved and the spins started along c. All the others leave it out. In our tests on six compounds, our DFT code and VASP differed by 0.01 eV per atom on average in the coupling's effect on the formation energy.", "The hull is built from a list of measured and predicted phases of these elements, in the same method. Most of those were relaxed by a learned potential and then loosely by DFT, which in a few left the potential's cell as it was.", "The energies of the metals with a U, and of O₂, F₂ and Cl₂, each have a shift that is fitted to measured formation enthalpies.", "A label such as F1 counts that element's sites, in the structure's order.", "The formation energy is relative to hcp Tl, Cu's fitted energy, hcp Zn and F₂'s fitted energy.", "Our list of phases has no other structure of this formula, so none was compared.", "Its gap is called direct or indirect in the zone of the magnetic cell, which is twice as large as the crystal's primitive cell and folds its bands.", "In our tests on five chlorides and bromides, the gap in r²SCAN with a U was up to 1.5 eV too narrow. We have tested no fluoride, whose gap may be several eV too narrow.", "r²SCAN+U can choose the wrong magnetic order, or give one to a crystal that really has none.", "Where Cu is beyond divalent, the gap and the moments can be false: r²SCAN with a U gave both to LaCuO₃, whose films are paramagnetic metals (Wang et al., arXiv:2504.07369, 2025)."], "caution": "Some of these results are doubtful; see the notes after them.", "structure": {"cell": {"a": 5.71, "c": 8.738}, "sites": [["Tl", "4d", 0, 0.5, 0.25], ["Cu", "2a", 0, 0, 0], ["Zn", "2b", 0, 0, 0.5], ["F", "4e", 0, 0, 0.2763], ["F", "8h", 0.2391, 0.2391, 0]], "relaxed_in": "r²SCAN+U (U = 3 eV on Cu)", "before_relaxation": {"source": "a calculated one from the Alexandria database", "space_group": "I4/mmm", "cell": {"a": 5.777, "c": 9.24}, "sites": [["Tl", "4d", 0, 0.5, 0.25], ["Cu", "2a", 0, 0, 0], ["Zn", "2b", 0, 0, 0.5], ["F", "4e", 0, 0, 0.288], ["F", "8h", 0.2364, 0.2364, 0]]}}, "values": {"formation_energy_eV_per_atom": -2.144, "energy_above_hull_meV_per_atom": 5, "band_gap_eV": 2.21, "gap_is_direct": false, "least_direct_gap_eV": 2.24, "density_g_per_cm3": 7.6, "volume_Å3_per_atom": 14.24, "magnetic_order": "antiferromagnetic", "kind_of_order_is_decided_in_this_method": true, "net_moment_μB_per_formula_unit": 0.0, "formation_energy_with_spin_orbit_eV_per_atom": -2.104, "band_gap_with_spin_orbit_eV": 2.2, "dimensions_of_bonding": 3, "is_polar": false, "nearest_neighbours_Å": {"Cu–F": 1.93, "Zn–F": 1.95, "Tl–F": 2.86}, "neighbours": {"Tl": "12 F (4 at 2.86 and 8 at 2.98 Å) [TlF₁₂ cuboctahedron]", "Cu": "6 F (4 at 1.93 and 2 at 2.41 Å) [CuF₆ octahedron, uneven bonds]", "Zn": "6 F (2 at 1.95 and 4 at 2.11 Å) [ZnF₆ octahedron]", "F1": "1 Zn at 1.95 Å, 1 Cu at 2.41 Å (Zn–F–Cu 180°) and 4 Tl at 2.86 Å", "F2": "1 Cu at 1.93 Å, 1 Zn at 2.11 Å (Cu–F–Zn 180°) and 4 Tl at 2.98 Å"}, "shortest_distances_of_other_pairs_Å": {"Tl–Cu": 3.59, "Tl–Zn": 3.59}, "lowest_mixture_of_other_formulas": [{"formula": "TlCuF3", "space_group": "I4/mcm", "share_of_atoms": 0.5, "formation_energy_eV_per_atom": -1.937, "structure_is_from": "our own calculations"}, {"formula": "TlZnF3", "space_group": "Pm-3m", "share_of_atoms": 0.5, "formation_energy_eV_per_atom": -2.36, "structure_is_from": "the Materials Project"}], "energy_above_that_mixture_meV_per_atom": 5}, "notes_on_the_results": {"notes": ["Through its 12 F, Tl shares faces with 6 Tl, 4 Cu and 4 Zn, and corners with 12 Tl. Through its 6 F, Cu shares faces with 8 Tl, and corners with 6 Zn. Through its 6 F, Zn shares faces with 8 Tl, and corners with 6 Cu.", "Occupations of the d shells' natural orbitals, out of 1 for each spin, with U = 3 eV on Cu: Cu, majority 1.00 × 3, 0.99 × 2 and minority 1.00 × 3, 0.99, 0.22.", "The electrons with a U may settle in several states, and this is the lowest that a search found in this cell."]}, "run_times": {"relaxation_and_ground_state": ["The learned potential PET-MAD, first guess at the structure, which DFT may not use (10 atoms): 9 s on 4 vCPUs (AMD EPYC).", "Our DFT code, r²SCAN+U single point, 10 runs: from 7 s (10 atoms, 75 k-points, light settings) to 18 s (20 atoms, 32 k-points, spin-polarised, light settings) on 4 vCPUs (Intel Xeon), summing to 2.2 min.", "Our DFT code, r²SCAN+U search for the lowest filling of the orbitals, 2 runs (spin-polarised, light settings): 10 s (10 atoms, 16 k-points) and 10 s (20 atoms, 8 k-points) on 4 vCPUs (Intel Xeon).", "Our DFT code, r²SCAN+U relaxation (10 atoms, 75 k-points, spin-polarised, 6 steps): 24 s on 4 vCPUs (Intel Xeon).", "Our DFT code, r²SCAN+U relaxation, 3 runs (spin-polarised, 2 steps): from 9 s (10 atoms, 7×7×7 k-mesh) to 14 s (20 atoms, 216 k-points) on 16 vCPUs, summing to 34 s.", "Our DFT code, r²SCAN+U single point with band energies, 2 runs (20 atoms, 216 k-points, spin-polarised): 13 s (bands at 18 k-points) and 40 s (bands at 59 k-points) on 16 vCPUs (AMD EPYC).", "Our DFT code, r²SCAN+U single point with band energies (20 atoms, 32 k-points, bands at 12 k-points, spin-polarised): 27 s on 4 vCPUs (Intel Xeon).", "Our DFT code, r²SCAN+U+SOC single point with band energies (20 atoms, 32 k-points, bands at 12 k-points): 30 s on 16 vCPUs (Intel Xeon).", "Together these used 45 vCPU-minutes."]}}